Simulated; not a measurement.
{"formula": "Na2VBr4", "space_group": "Cmmm", "property": "refractive index and optical absorption", "method": {"name": "r²SCAN+U+rVV10 by independent particles, moved to HSE06's gap, without excitons, local fields, phonons or spin–orbit coupling", "program": "dft", "known_error": "We have no test on magnets, and in our tests on 54 other crystals with direct gaps over 1.2 eV, it missed the refractive index measured below the gap by 3% on average."}, "notes": ["In a magnet one shift for all transitions is crude, and those within an ion's own shell, which colour many such crystals, are missing.", "The onsets share the error of HSE06's gap. In our tests on 44 magnetic insulators of 3d metals, HSE06 missed the measured gap, mostly an edge of absorption, by 0.7 eV on average, and was usually too wide.", "Coordinates of k are in the reciprocal axes of the conventional cell.", "The remaining notes are on the crystal's structure and ground state.", "In our tests on five chlorides and bromides, the gap in r²SCAN with a U was up to 1.5 eV too narrow.", "r²SCAN+U+rVV10 can choose the wrong magnetic order, or give one to a crystal that really has none."], "caution": "The crystal's structure or ground state is in some doubt; see the notes after the results.", "values": {"refractive_index_at_long_wavelengths": 1.75, "electronic_permittivity": 3.05, "refractive_index_at_589_nm": 1.78, "refractive_index_at_589_nm_by_polarisation": {"along a": 1.76, "along b": 1.77, "along c": 1.79}, "birefringence_at_long_wavelengths": 0.031, "birefringence_at_589_nm": 0.035, "abbe_number": 36, "onset_of_direct_absorption_at_1_per_μm_eV": 4.3, "onset_above_band_gap_eV": 0.38, "onset_of_direct_absorption_at_10_per_μm_eV": 6.04, "direct_absorption_at_589_nm_per_μm": 0, "efficiency_of_an_ideal_solar_cell_0.5_μm_thick_by_direct_absorption_percent": 0.0}, "structure": {"cell": {"a": 8.36, "b": 11.569, "c": 3.963}, "sites": [["Na", "4e", 0.25, 0.25, 0], ["V", "2c", 0.5, 0, 0.5], ["Br", "4g", 0.2819, 0, 0], ["Br", "4j", 0, 0.2688, 0.5]], "relaxed_in": "r²SCAN+U+rVV10 (U = 1 eV on V)", "starting_structure": "a calculated one, made by putting other elements into a structure from the Materials Project or the Crystallography Open Database and relaxing it with the learned potential PET-OMat"}, "ground_state": {"method": "r²SCAN+U+rVV10", "program": "dft", "energy_above_hull_meV_per_atom": 18, "magnetic_order": "ferromagnetic", "kind_of_order_is_decided_in_this_method": false}, "notes_on_the_results": {"notes": ["Every transition is moved up by 1.01 eV, which makes the least direct gap 3.93 eV, as in HSE06. That is also its band gap.", "The transition across r²SCAN+U+rVV10's least direct gap, at the zone-boundary point k = (0, 1, 0), is forbidden or nearly so: its Kane energy 2|p|²/m is under 0.01 eV. The first transition at that point whose mean Kane energy is 1 eV or more lies 2.19 eV higher.", "Direct absorption that is under 1 per μm, but can still matter in a thick piece, begins at the least direct gap of 3.93 eV.", "Some polarisation reaches 1 per μm at 4.21 eV, and each has done so by 4.52 eV. But they don't all reach it at once until 5.97 eV. By axis, it is first reached at 4.21 eV along a, 4.51 eV along b and 4.33 eV along c.", "Up to 11 eV, the mean ε₂, smoothed by 0.1 eV, has peaks of 0.22 at 4.6 eV, 4.1 at 7.4 eV and 5.0 at 9.8 eV.", "The remaining notes are on the crystal's structure and ground state.", "The magnetic order is undecided, since the lowest states are too close to rank with confidence.", "The gap depends on the order: in r²SCAN+U+rVV10 and on the same k-points, another state, with opposed spins and no net moment, has a gap that is 0.20 eV wider."]}, "run_times": {"this_property": ["HSE06 single point with band energies (7 atoms, 54 k-points, bands at 5 k-points, spin-polarised): 15 s on 16 vCPUs (AMD EPYC 9R45).", "r²SCAN+U+rVV10 single point with independent-particle optics (7 atoms, 224 k-points, 112-point k-mesh for the optics, 71 bands, k·p interpolation between the k-points, spin-polarised): 1.9 min on 4 vCPUs (Intel Xeon).", "r²SCAN+U+rVV10 single point with independent-particle optics (7 atoms, 224 k-points, 1 k-point for the optics, 21 empty bands, spin-polarised): 84 s on 4 vCPUs (Intel Xeon).", "Together these used 17 vCPU-minutes."]}}